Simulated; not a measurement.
{"film": "amorphous In–Ga–Zn oxide (In:Ga:Zn = 1:4:1)", "defect": "an added O₂ molecule", "series": "O₂ molecules in amorphous In–Ga–Zn oxide (In:Ga:Zn = 1:4:1), from site to site", "method": "Plane-wave PAW DFT in our DFT code, at the one k-point (¼, ¼, ¼) and at the film's own fixed lattice. r²SCAN found the structures, with the middle of a smooth cutoff at 330 eV in the searches and then at 540 eV. HSE06, DD-PBE0 and HISS are single points at those structures, at 510 eV. DD-PBE0 has 1/ε∞ = 0.294 of exact exchange, by the film's calculated ε∞, and HISS is a double range-separated hybrid. An even number of electrons was relaxed without spin, and then tested for a lower magnetic state in r²SCAN, but not in the hybrids. \"HSE06, relaxed\" is no single point, but has each structure converged again in HSE06. At each charge DFT relaxed starting structures about the site. Where a first round of those gave a form of the wanted sort, with an even number of electrons, a learned potential proposed more. The lowest form of that sort was taken, which needn't be the lowest in the cell. Where hops were searched, it then settled, step by step, into any lower minimum that it reaches with its charge kept, either over less than 0.2 eV or, if that minimum is no hop away, by a way no higher than its lowest hop. The film wasn't annealed about it. The two added O stay bonded: as a molecule at 0, a superoxide at −1 and a peroxide at −2. Unlike other even forms, the molecule was relaxed with spin, as a triplet, and has to keep at least 1.4 of its spin of 2 on its own atoms. Two separate added O may lie lower, and so may the charge −4, as two oxide ions. The first starts lay within about 3.5 Å of the chosen O, and were followed wherever they relaxed to. No dispersion correction was added, which would lower a molecule's energy in the film. Its turning and rattling are treated as harmonic vibrations, which is crude in a wide void. A formation energy has the Fermi level at the same method's conduction edge, counts O from ½O₂ at rest, and has Kumagai and Oba's correction for a charge's images. A level (q/q′) is the Fermi level at which those charges' lowest forms tie. Unless they say otherwise, levels are counted from the same method's conduction edge in the perfect cell, with its atoms at rest, so a positive one is in the band. The valence edge is that cell's highest filled level, and a level under it means that the holes would rather be in the band. Two charges' forms may lie at different places, and what is calculated from both then includes the energy of that move. The edges are from a 2×2×2 mesh through Γ. Electrons that spread over more than a quarter of the atoms are the band's, and give no value. Atoms' charges and spins, lengths and harmonic wavenumbers are r²SCAN's, the last with all but the defect's own atoms held. A free energy adds the ideal gases, those atoms' modes and an O₂'s spin states, less the chosen O's three modes for each O of the film that those atoms include or replace, and no other change in the film's vibrations or edges. To see whether the glass itself had relaxed, each of r²SCAN's forms was undone and relaxed, which can miss a gain. A form one hop away wasn't, and may include one. It's the end of a hop that was recorded, and others may end lower. In, Ga and Zn count as bonded to O, F or N within 2.65, 2.35 and 2.5 Å, and to Cl within 0.35 more. Two anions are bonded within 2.1 Å, or 2.3 with Cl. A metal's count of O leaves out an added O₂. Its bond to O is broken or made if it passes that length by 0.15 Å on both sides. Coordinates are in Å from the middle of the defect's anions, or from the O that has most of a lone hole, as are a form's distances to the chosen site and to other forms. The film's change leaves out any atom that is added or taken out, with its bonds.", "film's_making": "The film is modelled by 8 cubic, periodic and stoichiometric cells of 174 atoms, with no surface and no hydrogen of their own. A learned potential cooled each from a melt, at 10 K/ps from 1,900 to 700 K, at no pressure. r²SCAN relaxed the cells to zero pressure, though a cube keeps a shear stress of about 1 GPa, and aged them: it put a vacancy (neutral, and +2) or a proton at each O, or a hydride beside each metal atom, relaxed, undid that and relaxed again, and kept any form that was over 0.04 eV lower with no O–O or metal–metal bond. A wider search can still find lower ones. A sputtered or ALD film isn't made so, and its structure may differ.", "known_errors": "At 30 sites of ten such defects in three compositions, r²SCAN's search was repeated with up to twice the starts and other random shakes. Of their 55 forms, 51 kept their energy within 0.05 eV. The other four differed by 0.3 to 0.5 eV (20 to 35% of r²SCAN's mean gap), two each way, so a search can miss a lower form. In cells four times as large, relaxed again in r²SCAN at the lower cutoff and with no new search, 55 formation energies moved by 0.13 eV, and 39 levels by 0.12 (root mean squares; both about 9% of that gap). Those of charged added O, of two holes and of two trapped electrons moved by up to 0.5. At the same structures, 16 r²SCAN levels differed in VASP by 0.04 eV, and 47 formation energies by 0.08 (root mean squares; 3 and 6% of that gap). From each method's conduction edge, 27 two-electron levels of added O, and of N, F or Cl in an O's place, lay on average 0.60 eV higher in r²SCAN than in the RPA with G₀W₀'s edge, and 0.42 higher in HSE06 (20 and 14% of G₀W₀'s gap). DD-PBE0's and HISS's differed from the RPA's by 2 and 4% of it (root mean squares).", "lab_check": "No energy or level of this defect in an amorphous film was compared with a measurement, so those and their trends with composition are unchecked. We found no sound measured energy of a peroxide of In, Ga or Zn. In crystals, the enthalpies of making Li₂O₂, SrO₂ and BaO₂ from their metals' oxides and O₂ were compared with measured ones, at 298 K and with r²SCAN's harmonic modes. HSE06's were too high by 0.29 eV for each added O (a root mean square; 49% of their size), which misses our bar of 0.2 eV, DD-PBE0's by 49%, HISS's by 41% and r²SCAN's by 27%. HSE06's changes between metals were off by 17% of the measured changes, within our bar of 50%. HSE06's gap of amorphous InGaZnO₄ is 21% under measured ones, and DD-PBE0's and HISS's are 8 to 9% over.", "cell": {"atoms": "In12 Ga48 Zn12 O102", "side_Å": 12.95, "film's_density_g/cm³": 5.53}, "site": "cell 3, site 74, an O that was chosen beside its cell's widest void", "cell's_gap_eV": {"r²SCAN": 1.98, "HSE06": 3.14, "DD-PBE0": 4.28, "HISS": 4.07, "HSE06, relaxed": 3.17}, "calculated_static_permittivity_in_the_correction": 11.9, "charges": [{"charge": "0", "starting_structures": "28, of which 6 shared their charge with a band, or had another spin on the molecule", "it_is": "a triplet O₂ molecule", "bonds": ["O–O at 1.215 Å"], "its_anions": [{"atom": "O", "its_metals_(and_how_many_O_each_has)": "Zn at 2.44 Å (4 O)", "Bader_charge_e": -0.13, "spin": 0.82}, {"atom": "O", "its_metals_(and_how_many_O_each_has)": "none", "Bader_charge_e": -0.05, "spin": 0.93}], "from_the_chosen_site_Å": 2.82, "film's_change": {"furthest_move": "O by 0.25 Å"}, "atoms_within_3.5_Å_xyz": "O -0.21 -0.05 0.57; O 0.21 0.05 -0.57; Zn -2.31 1.12 0.20; O -1.19 2.12 -1.12; O -0.64 -2.32 -1.22; O 1.56 -2.00 1.19; In -0.41 -2.69 0.78; O 1.99 1.84 -0.87; O 1.74 0.83 2.19; O -2.83 -0.75 -0.42; O 2.21 -1.20 -1.63; Ga 0.46 2.88 -0.81; O -1.65 1.72 1.87; Ga -2.02 -1.27 -2.14; Ga 0.74 -2.04 -2.38; O -1.54 -1.75 2.27; O -0.39 -0.77 -3.21; Ga 2.63 0.58 -2.02; In 0.24 2.14 2.60; Zn 3.02 1.34 0.82; Ga 2.01 -0.92 2.62", "its_own_atoms'_wavenumbers_cm⁻¹": [1511, 255, 222, 195, 179, 113], "formation_energy_eV": {"r²SCAN": 1.08, "HSE06": 1.63, "DD-PBE0": 1.63, "HISS": 1.65, "HSE06, relaxed": 1.61}, "to_add_for_a_free_energy_eV": {"against": "0.2 bar of O₂", "100 °C": 0.67, "250 °C": 0.91}}, {"charge": "−1", "starting_structures": "14, of which 1 shared their charge with a band, or had another spin on the molecule", "it_is": "a superoxide ion", "bonds": ["O–O at 1.326 Å"], "its_anions": [{"atom": "O", "its_metals_(and_how_many_O_each_has)": "Zn at 2.17 Å (4 O), In at 2.33 Å (5 O)", "Bader_charge_e": -0.41, "spin": 0.4}, {"atom": "O", "its_metals_(and_how_many_O_each_has)": "In at 2.25 Å (5 O), Ga at 2.33 Å (4 O)", "Bader_charge_e": -0.46, "spin": 0.43}], "from_the_chosen_site_Å": 2.28, "film's_change": {"furthest_move": "O by 0.55 Å", "move_over_0.5_Å": "1 O"}, "atoms_within_3.5_Å_xyz": "O -0.18 -0.11 -0.63; O 0.18 0.11 0.63; Zn -1.90 1.14 -1.09; In -0.16 -2.44 -0.48; O -1.42 -1.89 1.12; In 0.46 2.24 1.32; O 1.88 -1.88 0.00; O -1.53 2.14 0.51; Ga 2.23 -0.70 1.38; O 2.27 1.14 1.21; Ga -0.74 -1.11 2.61; O -2.64 -0.66 -1.70; O 1.10 -0.93 2.93; O -1.32 0.64 3.04; O -0.45 -2.22 -2.51; O -0.90 2.12 -2.50; Ga -2.53 1.45 1.86; O 2.13 1.83 -2.02", "its_own_atoms'_wavenumbers_cm⁻¹": [1148, 442, 342, 316, 234, 182], "highest_filled_Kohn–Sham_level,_where_it's_over_the_valence_edge_and_lies_at_the_defect,_from_the_conduction_edge_eV": {"r²SCAN": -1.26, "HSE06": -2.53, "DD-PBE0": -3.7, "HISS": -3.59, "HSE06, relaxed": -2.36}, "formation_energy_eV": {"r²SCAN": 0.59, "HSE06": 0.95, "DD-PBE0": 0.5, "HISS": 0.61, "HSE06, relaxed": 0.91}, "of_which_the_images'_correction_in_r²SCAN_eV": 0.11, "to_add_for_a_free_energy_eV": {"against": "0.2 bar of O₂", "100 °C": 0.73}}, {"charge": "−2", "starting_structures": "49", "it_is": "a peroxide ion", "bonds": ["O–O at 1.490 Å"], "its_anions": [{"atom": "O", "its_metals_(and_how_many_O_each_has)": "Ga at 2.07 Å (4 O), In at 2.26 Å (4 O)", "Bader_charge_e": -0.72}, {"atom": "O", "its_metals_(and_how_many_O_each_has)": "Zn at 2.04 Å (3 O), Ga at 2.04 Å (5 O)", "Bader_charge_e": -0.7}], "from_the_chosen_site_Å": 4.59, "film's_change": {"furthest_move": "O by 1.70 Å", "move_over_0.5_Å": "3 O and 1 Zn", "bonds_broken": "1 In–O and 2 Zn–O", "bonds_made": "2 Ga–O and 1 Zn–O"}, "its_own_atoms'_wavenumbers_cm⁻¹": [849, 499, 402, 377, 296, 254], "highest_filled_Kohn–Sham_level,_where_it's_over_the_valence_edge_and_lies_at_the_defect,_from_the_conduction_edge_eV": {"r²SCAN": -1.33, "HSE06": -2.51, "DD-PBE0": -3.67, "HISS": -3.53, "HSE06, relaxed": -2.41}, "formation_energy_eV": {"r²SCAN": -0.34, "HSE06": -0.31, "DD-PBE0": -1.26, "HISS": -1.11, "HSE06, relaxed": -0.36}, "of_which_the_images'_correction_in_r²SCAN_eV": 0.39, "to_add_for_a_free_energy_eV": {"against": "0.2 bar of O₂", "100 °C": 0.77}}], "between_the_charges'_forms_in_r²SCAN_Å": {"0 and −1": 1.3, "0 and −2": 2.2, "−1 and −2": 3.2}, "levels_from_the_conduction_edge_eV": {"(0/−2)": {"r²SCAN": -0.71, "HSE06": -0.97, "DD-PBE0": -1.44, "HISS": -1.38, "HSE06, relaxed": -0.99}, "(0/−1)": {"r²SCAN": -0.49, "HSE06": -0.67, "DD-PBE0": -1.13, "HISS": -1.05, "HSE06, relaxed": -0.7}, "(−1/−2)": {"r²SCAN": -0.94, "HSE06": -1.26, "DD-PBE0": -1.76, "HISS": -1.71, "HSE06, relaxed": -1.28}}, "correlation_energy_U,_the_second_electron's_level_less_the_first's_eV": {"r²SCAN": -0.45, "HSE06": -0.59, "DD-PBE0": -0.63, "HISS": -0.66, "HSE06, relaxed": -0.58}, "stablest_of_these_charges_at_the_conduction_edge,_before_any_hop": {"r²SCAN": "−2", "HSE06": "−2", "DD-PBE0": "−2", "HISS": "−2", "HSE06, relaxed": "−2"}, "those_methods_agree_on_it": true, "note_on_the_runs": "A run of rough relaxations has up to four, with the time of all and the steps of the longest.", "run_times": ["rough r²SCAN relaxations of a search, in our DFT code, 7 runs (176 atoms): 945 to 1,774 s each on 8 vCPUs (AMD EPYC, Intel Xeon).", "rough r²SCAN relaxations of a search, in our DFT code, 32 runs (174 to 176 atoms): 69 to 1,862 s each on 4 vCPUs (AMD EPYC, Intel Xeon).", "relaxations with a learned potential, and not DFT, 2 runs (176 atoms): 6 to 7 s each on one shared H100.", "r²SCAN relaxation and single point, in our DFT code (176 atoms): 1,544 s on 16 vCPUs (Intel Xeon).", "single points in HSE06, DD-PBE0, HISS, with the search for lower states, in our DFT code, 3 runs (176 atoms): 44 to 244 s each on one H100.", "HSE06 relaxation and single point, in our DFT code, 3 runs (176 atoms): 29 to 96 s each on one H100.", "r²SCAN force constants by finite differences, in our DFT code, 4 runs (174 to 176 atoms): 244 to 1,184 s each on 8 vCPUs (AMD EPYC, Intel Xeon).", "r²SCAN relaxation and single point, in our DFT code, 3 runs (174 to 176 atoms): 234 to 328 s each on 8 vCPUs (AMD EPYC, Intel Xeon).", "the molecule O₂ in each method, in our DFT code (2 atoms): 68 s on one H200.", "single points in HSE06, DD-PBE0, HISS, with the search for lower states, in our DFT code (174 atoms): 748 s on 16 vCPUs (AMD EPYC).", "HSE06 relaxation and single point, in our DFT code (174 atoms): 477 s on 16 vCPUs (AMD EPYC).", "single points in r²SCAN, HSE06, DD-PBE0, HISS, with the search for lower states, in our DFT code (174 atoms): 3,505 s on 32 vCPUs (Intel Xeon).", "single points in HSE06, with the search for lower states, in our DFT code (174 atoms): 40 s on one H100."]}